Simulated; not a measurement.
{"formula": "SnSe", "space_group": "Cmcm", "property": "quasiparticle band gap", "method": {"name": "G₀W₀ from HSE06, without phonons or spin–orbit coupling, but for the values that name the coupling", "program": "dft", "known_error": "In our tests on six crystals whose gaps in r²SCAN are too narrow to start from, G₀W₀ from HSE06 without spin–orbit coupling was 0.1 to 0.5 eV wider than the measured gap."}, "notes": ["For the gap with spin–orbit coupling, each band edge is moved as the coupling moves it in r²SCAN.", "The DFT code gives the quasiparticle levels, and our own scripts extrapolate them in plane waves and k-points and interpolate them onto a denser mesh of k-points.", "Coordinates of k are in the reciprocal axes of the conventional cell.", "The remaining notes are on the crystal's structure and ground state.", "A real form can lie above another if it is made at high pressure or temperature. DFT can also misrank two forms, as r²SCAN puts rutile above anatase, and hcp Co above bcc."], "caution": "The crystal's structure or ground state is in some doubt; see the notes after the results.", "structure": {"cell": {"a": 4.249, "b": 11.787, "c": 4.224}, "sites": [["Sn", "4c", 0, 0.1252, 0.25], ["Se", "4c", 0, 0.3547, 0.25]], "relaxed_in": "r²SCAN+rVV10", "starting_structure": "a measured one from the Crystallography Open Database"}, "values": {"band_gap_eV": 0.72, "gap_type": "indirect", "valence_top_at": "near k = (0, 1, 0.33)", "conduction_bottom_at": "zone-boundary point k = (0, 1, 0)", "least_direct_gap_eV": 0.94, "least_direct_gap_at": "near k = (0, 1, 0.33)", "numerical_error_eV": 0.09, "quasiparticle_weight_at_valence_top": 0.79, "quasiparticle_weight_at_conduction_bottom": 0.79, "gap_between_the_same_states_in_HSE06_eV": 0.48, "gap_between_the_same_states_with_bare_exchange_eV": 4.0, "band_gap_with_spin_orbit_eV": 0.69, "least_direct_gap_with_spin_orbit_eV": 0.89}, "measured": ["Measured on SnSe (orthorhombic, Pnma): band gap 0.9 eV.", "Measured on SnSe (Pnma): band gap 0.88 eV (polycrystal, 95% dense, UV-Vis-NIR reflectance).", "Measured on SnSe (orthorhombic distorted rocksalt): band gap 0.9 eV.", "Measured on SnSe (orthorhombic layered Pmcn, Pnma): smallest direct gap 1.05 eV (300 K, polarised white-light reflection/transmission).", "Measured on SnSe (orthorhombic (GeS-type, Pnma)): smallest direct gap 1.07 eV (single crystal, 20 K, photoreflectance).", "Measured on SnSe (orthorhombic layered, Pnma): smallest direct gap 1.06 eV (single crystal, 300 K, spectroscopic ellipsometry)."], "ground_state": {"method": "r²SCAN+rVV10", "program": "dft", "energy_above_hull_meV_per_atom": 20, "band_gap_eV": 0.29, "band_gap_with_spin_orbit_eV": 0.26, "magnetic_order": "none"}, "notes_on_the_results": {"notes": ["On 162 k-points, with the screening and the empty bands cut off at 100 eV, G₀W₀'s gap is an unconverged 0.47 eV. Extrapolating the mesh, from 75 and 162 points, changes that by +0.03 eV. Extrapolating the basis, by runs with harder PAW files and cutoffs of up to 260 eV on a coarser mesh, and by a remainder that is fitted to higher cutoffs in small cells, changes it by +0.21 eV. An edge lies between the mesh's points, where the correction is interpolated. The numerical error is about ±0.09 eV, mostly from the basis.", "The remaining notes are on the crystal's structure and ground state.", "The crystal lies 20 meV per atom above another structure of this formula, one from the Materials Project in space group Pnma."]}, "run_times": {"this_property": ["G₀W₀@HSE06 quasiparticle energies with their ground state, 2 runs (4 atoms, 270 bands, 100 eV screening cutoff): 13 s (2×2×2 k-mesh) and 44 s (75 k-points) on 4 vCPUs (AMD EPYC).", "G₀W₀@HSE06 quasiparticle energies with their ground state, 4 runs (4 atoms): from 10 s (2×2×2 k-mesh, 296 bands, 105 eV screening cutoff) to 34 s (162 k-points, 270 bands, 100 eV screening cutoff) on 16 vCPUs (AMD EPYC), summing to 86 s.", "r²SCAN+rVV10 single point with band energies, 2 runs (4 atoms, 216 k-points): 6 s (bands at 3 k-points) and 8 s (bands at 52 k-points) on 4 vCPUs (AMD EPYC).", "r²SCAN single point, 2 runs (4 atoms): 4 s (120 k-points) and 7 s (420 k-points) on 4 vCPUs (AMD EPYC).", "r²SCAN single point with band energies, 4 runs (4 atoms, 216 k-points): from 7 s (bands at 203 k-points) to 8 s (bands at 2 k-points) on 4 vCPUs (AMD EPYC), summing to 29 s.", "r²SCAN+SOC single point with band energies (4 atoms, 160 k-points, with a search for the band edges over many further k-points): 7 s on 16 vCPUs (AMD EPYC).", "Together these used 32 vCPU-minutes."]}}